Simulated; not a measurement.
{"formula": "SmCuO2", "space_group": "R-3m", "property": "Seebeck coefficient against doping and temperature", "of": {"carriers": "electrons"}, "method": {"name": "Boltzmann equation at a constant relaxation time, on HSE06's bands without spin–orbit coupling, as our own script fitted them to its levels and r²SCAN's", "program": "Our DFT code and BoltzTraP2 26.3.1", "known_error": "In our only tests with gaps over 1 eV in r²SCAN, on three oxides and TiCoSb, whose gaps reach 2.2 eV, it fell short of all 14 measured coefficients, typically by a third. Those tests were with spin–orbit coupling."}, "notes": ["BoltzTraP2 interpolated the bands from 511 k-points that symmetry leaves distinct, and misses further points near the edges by about 5 meV.", "Each mass is that of one parabolic band with as many electrons and the same conductivity or Seebeck coefficient.", "The values without an axis are for grains of all orientations side by side.", "While one sign of carrier conducts, the coefficient depends on how the relaxation time changes with energy, and not on its length. The second set of values has scattering in proportion to the density of states, which in doped crystals missed measurements by more, nearly always falling short, and sometimes had the wrong sign.", "The highest power factor is sought among the dopings of 10¹⁷ to 10²¹ per cm³ that give the coefficient the carriers' own sign, and leave the Fermi level within 0.5 eV of the gap.", "Doping only moves the Fermi level in the static crystal's bands, which is crude at 10²¹ per cm³. Phonon drag and polarons are left out, and whether the crystal can be so doped or so heated isn't calculated.", "The remaining notes are on the crystal's structure and ground state.", "Sm is calculated as trivalent, with its 4f electrons held in the core, so their moment and levels are left out. Its PAW file is pslibrary's, regenerated with an added f projector that was set by agreement with VASP.", "r²SCAN binds monovalent Cu in oxides too weakly against divalent Cu and the metal, by about 0.1 eV for each Cu atom in our test against measurement. So it makes Cu₂O unstable against CuO and Cu, though the real one is stable. Sm's empty 4f level may really lie below the conduction band, and narrow the gap.", "r²SCAN puts Cu's and Ag's filled d levels too high, so such a compound's gap is typically 0.8 to 1.5 eV too narrow, and can close."], "caution": "Some of these results are doubtful; see the notes after them.", "structure": {"cell": {"a": 3.664, "c": 17.006}, "sites": [["Sm", "3a", 0, 0, 0], ["Cu", "3b", 0, 0, 0.5], ["O", "6c", 0, 0, 0.3941]], "relaxed_in": "r²SCAN", "starting_structure": "a measured one from the Crystallography Open Database"}, "values": {"net_doping_per_cm3": [1e+18, 1e+19, 1e+20, 1e+21], "seebeck_coefficient_microvolt_per_K": {"300 K": [-545, -348, -163, -45], "600 K": [-635, -437, -244, -88], "900 K": [-690, -492, -296, -125]}, "seebeck_coefficient_with_scattering_by_density_of_states_microvolt_per_K": {"300 K": [-494, -298, -123, -22], "600 K": [-583, -386, -195, -46], "900 K": [-633, -435, -241, -70]}, "seebeck_coefficient_by_axis_microvolt_per_K": {"a": {"300 K": [-544, -347, -163, -44], "600 K": [-634, -436, -243, -85], "900 K": [-687, -489, -294, -121]}, "c": {"300 K": [-546, -350, -165, -47], "600 K": [-639, -441, -248, -92], "900 K": [-696, -498, -303, -133]}}, "conductivity_over_relaxation_time_1e18_per_ohm_m_s": {"300 K": [0.044, 0.44, 4.3, 38], "600 K": [0.042, 0.41, 4.1, 36], "900 K": [0.039, 0.39, 3.8, 34]}, "conductivity_over_relaxation_time_by_axis_1e18_per_ohm_m_s": {"a": {"300 K": [0.047, 0.47, 4.6, 39], "600 K": [0.044, 0.44, 4.3, 37], "900 K": [0.04, 0.4, 4.0, 35]}, "c": {"300 K": [0.039, 0.39, 3.8, 35], "600 K": [0.037, 0.37, 3.7, 34], "900 K": [0.036, 0.35, 3.5, 33]}}, "fermi_level_above_the_conduction_band_bottom_eV": {"300 K": [-0.1, -0.04, 0.04, 0.22], "600 K": [-0.25, -0.13, 0.0, 0.21], "900 K": [-0.43, -0.25, -0.06, 0.19]}, "conductivity_mass_in_electron_masses": {"300 K": [0.64, 0.64, 0.65, 0.75], "600 K": [0.68, 0.68, 0.69, 0.78], "900 K": [0.73, 0.73, 0.74, 0.82]}, "seebeck_mass_in_electron_masses": {"300 K": [1.5, 1.5, 1.5, 1.5], "600 K": [1.5, 1.5, 1.5, 1.5], "900 K": [1.5, 1.5, 1.5, 1.6]}, "highest_power_factor_over_relaxation_time_1e10_W_per_m_K2_s": {"300 K": 12, "600 K": 31, "900 K": 54}, "doping_at_that_power_factor_per_cm3": {"300 K": 1e+20, "600 K": 4e+20, "900 K": 7e+20}, "seebeck_coefficient_at_that_power_factor_microvolt_per_K": {"300 K": -137, "600 K": -141, "900 K": -144}, "gap_of_these_bands_eV": 3.77}, "ground_state": {"method": "r²SCAN", "program": "our DFT code", "energy_above_hull_meV_per_atom": 35, "magnetic_order_without_4f_moments": "none"}, "notes_on_the_results": {"notes": ["The bands are r²SCAN's, corrected by a fit to HSE06's own levels at 104 k-points. Near the edges the fit misses a point that is left out of it by about 29 meV, on average.", "The bands have a gap of 3.77 eV, against a gap of 2.77 eV in r²SCAN. The 4f electrons of Sm are held in the core. That leaves out their moments, which would scatter the carriers, and their levels, which may lie in the gap and trap them.", "Within 0.3 eV of their bottom, the conduction bands have minima at the zone-boundary point k = (0.5, 0, 0.5) (3 valleys). Here k is in the reciprocal axes of the conventional cell. Near the valence band's top the fit misses one of HSE06's own levels by 172 meV. Valleys with a barrier of under 15 meV between them count as one.", "These bands leave out spin–orbit coupling, which our DFT code can't give with the PAW files that we made to hold 4f in the core. It would change the coefficient wherever it splits or moves a band's edge. In VASP's r²SCAN, the bands have a gap of 2.72 eV with it, and a gap of 2.79 eV without."]}, "run_times": {"this_property": ["Our DFT code, r²SCAN single point with band energies, 6 runs (4 atoms, 196 k-points): from 5 s (bands at 16 k-points) to 13 s (bands at 242 k-points) on 4 vCPUs, summing to 50 s.", "Gaussian-process model of a hybrid's correction to the bands, 5 runs: 1 to 3 s each on 4 vCPUs (Intel Xeon), summing to 9 s.", "Our DFT code, HSE06 single point with band energies, 4 runs (4 atoms, 108 k-points, light settings): from 62 s (bands at 20 k-points) to 1.8 min (bands at 28 k-points) on 16 vCPUs (AMD EPYC), summing to 5.2 min.", "BoltzTraP2, band interpolation and Boltzmann transport (4 atoms, 4 bands, 511 irreducible k-points): 12 s on 4 vCPUs (Intel Xeon).", "BoltzTraP2, band interpolation and search for valleys (4 atoms, 4 bands, 511 irreducible k-points): 8 s on 4 vCPUs (Intel Xeon).", "Together these used 88 vCPU-minutes."]}}